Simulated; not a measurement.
{"fragment": "CH3CCH2", "formula": "C3H5", "face": "CoSi(100)", "about": "Part of a network of reactions for the thermal atomic layer deposition of CoSi on itself. The slab was cut from the crystal at rev-vdW-DF2's lattice (a = 4.419 Å), and is 7.5 Å thick, with its lowest 50% of atoms held and Co and Si outermost. In rev-vdW-DF2 it had the lowest surface energy, by only 1 to 3%, of 29 endings of 6 low-index faces that aren't polar, each in its smallest cell, at chemical potentials midway between those of the film's equilibria with its two neighbouring solids. In rev-vdW-DF2's tests of this slab with Cl, CO and an adatom, a finer k-mesh than the energies' moved an energy of adsorption by up to 0.008 eV (0.5%), a wider cell (where the site was the same) by 0.005 eV (0.3%), and more held layers by 0.01 eV (0.7%), where the percentages are of those energies' mean size. The clean slab has no moment in rev-vdW-DF2, but r²SCAN+rVV10 has a magnetic state that is 20 meV an atom lower, which isn't used.", "method": "Plane-wave PAW DFT. rev-vdW-DF2 made the structures and vibrations, from starts that learned potentials proposed, and r²SCAN+rVV10, optB88-vdW and RPBE are single points on those structures. optB88-vdW is close kin to rev-vdW-DF2, so their agreement shows little, and RPBE has no dispersion, so it binds large fragments too weakly. A star marks what is adsorbed. Each fragment is alone in its cell on a clean face, where a film that grows is crowded and rough. Energies are electronic, with no zero-point energy unless they say so. The slab is Co48Si48, with its lowest 48 atoms held, in a cell of 1.17 nm² by 25 Å, with a dipole correction. Its k-mesh is 2×2 shifted for structures and 3×3 for energies, which are extrapolated from a Gaussian smearing of 0.2 eV. Each energy had a search for lower electronic states. rev-vdW-DF2's also tested for a magnet, and the other methods have spin only where it found one. Free molecules and solids were relaxed in rev-vdW-DF2 too, in cells and meshes of their own, and each method has one cutoff for them and the slab. Atoms count as bonded within 1.22 times the sum of their covalent radii plus 0.1 Å, and hollows of different stacking aren't told apart. Wavenumbers are with the slab held still, so by the reduced mass the stretch of a bond to one of its atoms is too low, by up to about half where that atom is much the lighter.", "search": "The learned potential PET-MAD relaxed 112 starts, which were made by docking it at random sites. It then tried 64 changes to the lowest. Another learned potential relaxed 144 more starts. DFT relaxed 3 of the proposed structures.", "known_errors": ["Against 9 binding energies of H, O and small molecules on Ru, Rh and Ir, derived from measurements, the mean absolute error was 0.33 eV (29% of the mean size) in rev-vdW-DF2, 0.49 (43%) in r²SCAN+rVV10, 0.33 (29%) in optB88-vdW and 0.29 (25%) in RPBE. In rev-vdW-DF2, all of them were too strong. RPBE's error is mostly that of NH₃ and two alkanes, which it binds too weakly or not at all. In rev-vdW-DF2, 7 differences between them of over 0.2 eV (0.61 on average) were 25% off, and 100% had the right sign. So rev-vdW-DF2 missed our pass mark (0.2 eV and 25%, with differences under 50% off and 85% right in sign). Trends between faces are barely tested. No measured case had a halogen, a precursor or a large ligand, or was on Mo or a compound.", "A random 75 early fragments were searched again, about three times as hard and from another seed. In rev-vdW-DF2 that found a state over 0.1 eV lower (3% of a mean formation energy) in 6 of them, by at most 0.8 eV. The larger ones among them had had about 50 to 65 starts on PET-MAD, where later ones have 112."], "formation_energy_eV": {"reaction": "3 CH4(g) → CH3CCH2* + 3.5 H2(g)", "rev-vdW-DF2": 1.91, "r²SCAN+rVV10": 2.13, "optB88-vdW": 1.91, "RPBE": 2.97, "range": "1.06 eV, 48% of their mean size (0.22 eV without RPBE)", "signs": "agree"}, "in_rev-vdW-DF2": {"bonded": "C to 1 Co; C to 1 Co and 1 Si", "bonds_to_the_slab_Å": {"C1–Co(s)": [2.08], "C4–Si(s)": [1.9], "C4–Co(s)": [2.09]}, "own_bonds_Å": {"C1–H2": 1.1, "C1–H3": 1.09, "C1–C4": 1.41, "C4–C5": 1.51, "C5–H6": 1.1, "C5–H7": 1.1, "C5–H8": 1.1}, "bader_charge_e": -0.8, "bader_charges_e": {"C1": -0.14, "H2": 0.02, "H3": 0.03, "C4": -0.75, "C5": 0.03, "H6": -0.01, "H7": 0.01, "H8": 0.01}, "work_function_eV": {"clean": 4.79, "with_it": 4.55}, "d_band_centre_of_the_bonded_atoms_when_clean_eV": -1.05, "largest_move_of_a_slab_atom_Å": 0.17, "wavenumbers_cm-1": "126 145 195 240 290 343 450 496 744 892 918 962 995 1139 1286 1344 1407 1420 1441 2894 2953 2974 2992 3072", "poses_and_their_eV_above_it_on_the_structures_mesh": [["C to 1 Co; C to 1 Co and 1 Si", 0.0], ["C to 1 Co; C to 1 Co and 1 Si", 0.07], ["C to 1 Co; C to 1 Co and 1 Si", 0.13]], "structure_Å": "C1 0.00 0.00 1.95; H2 0.57 -0.51 2.74; H3 0.24 1.06 1.82; C4 -1.27 -0.51 1.61; C5 -1.85 -1.62 2.46; H6 -2.60 -2.23 1.93; H7 -2.36 -1.17 3.33; H8 -1.06 -2.29 2.83; Co(s) 0.07 -0.84 0.05; Si(s) -2.17 0.30 0.15"}, "run_times": ["a search for a fragment's poses with the learned potential PET-MAD (104 atoms): 514 s on 16 vCPUs (AMD EPYC).", "relaxations with a learned potential, and not DFT (104 atoms): 23 s on one shared H100.", "rev-vdW-DF2 relaxation of a slab, 4 runs (96 to 104 atoms): 26 to 96 s each on 16 vCPUs (AMD EPYC).", "rev-vdW-DF2 single point on a slab, with a search for lower electronic states, 3 runs (96 to 104 atoms): 18 to 432 s each on 16 vCPUs (AMD EPYC).", "r²SCAN+rVV10 single point on a slab, with a search for lower electronic states, 2 runs (96 to 104 atoms): 154 to 173 s each on 16 vCPUs (AMD EPYC).", "optB88-vdW single point on a slab, with a search for lower electronic states, 2 runs (96 to 104 atoms): 42 to 155 s each on 16 vCPUs (AMD EPYC, Intel Xeon).", "RPBE single point on a slab, with a search for lower electronic states, 2 runs (96 to 104 atoms): 36 to 139 s each on 16 vCPUs (AMD EPYC, Intel Xeon).", "rev-vdW-DF2 force constants of an adsorbate by finite differences in the DFT code, 2 runs (104 atoms): 509 to 584 s each on 16 vCPUs (AMD EPYC, Intel Xeon)."]}